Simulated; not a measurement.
{"formula": "K3Ta2AsSe11", "space_group": "Cc", "property": "orbital make-up of the electronic states", "method": {"name": "r²SCAN+rVV10, with Löwdin's projections of the states", "program": "our DFT code", "known_error": "In our tests on 61 crystals, our DFT code and VASP agreed within 0.05 eV on a centre and 1 point on a share nine times in ten, but another choice of orbitals often changes a share by 10 to 60% of itself, and typically moves a centre by 0.1 eV, or by 0.3 for an early metal's d and 0.7 for a metal's p."}, "notes": ["Our DFT code projects the states on free atoms' orbitals, made orthogonal by Löwdin's method, and our own script averages over energy, so counts and shares are approximate.", "A shell's centre is the mean energy of the middle 80% of its filled states, over all its element's atoms, and its marks are the means around their 10% and 90% points. Its count includes its share of the bonds, so a formally empty shell has one too.", "Energies are from the valence-band top, and states are counted down to −17 eV. A shell may have gaps between its marks, so its centre is a mean and needn't be a level. Weight in a distant band can pull a mark far out, and the centre too.", "The shares of the highest filled and the lowest empty state are means over any states that are degenerate with them. Those within 0.3 eV can differ, since a flatter band nearby can outweigh that state.", "The rest of the states lies in shells that aren't named, such as most elements' outer s, or in no orbital, as between the atoms. Most metals' empty p shells aren't projected on, so their neighbours' counts and shares take in part of that weight.", "These states are calculated without spin–orbit coupling, which would split Se 4p and Ta 5d.", "The remaining notes are on the crystal's structure and ground state.", "The gap in r²SCAN+rVV10 is typically 20 to 30% too narrow, by our tests."], "structure": {"cell": {"a": 14.902, "b": 12.882, "c": 9.946, "beta": 100.61}, "sites": [["K", "4a", 0, 0.0674, 0], ["K", "4a", 0.1174, 0.417, 0.7547], ["K", "4a", 0.2431, 0.0751, 0.6626], ["Ta", "4a", 0.1988, 0.2286, 0.2728], ["Ta", "4a", 0.3832, 0.2921, 0.0878], ["As", "4a", 0.4604, 0.1495, 0.8173], ["Se", "4a", 0.0372, 0.1703, 0.6742], ["Se", "4a", 0.087, 0.3117, 0.0724], ["Se", "4a", 0.1174, 0.3497, 0.4268], ["Se", "4a", 0.1271, 0.076, 0.3299], ["Se", "4a", 0.2031, 0.2019, 0.0127], ["Se", "4a", 0.2986, 0.4656, 0.0264], ["Se", "4a", 0.3078, 0.4062, 0.2521], ["Se", "4a", 0.332, 0.248, 0.4838], ["Se", "4a", 0.3683, 0.1554, 0.2945], ["Se", "4a", 0.3915, 0.3159, 0.8284], ["Se", "4a", 0.395, 0.0922, 0.0123]], "relaxed_in": "r²SCAN+rVV10", "starting_structure": "a measured one from the Crystallography Open Database"}, "values": {"filled_shells": {"K 3p": {"electrons_per_atom": 6.0, "centre_eV": -13.44, "lower_mark_eV": -13.6, "upper_mark_eV": -13.2}, "Ta 5d": {"electrons_per_atom": 3.8, "centre_eV": null, "lower_mark_eV": null, "upper_mark_eV": -1.1}, "As 4s": {"electrons_per_atom": 1.8, "centre_eV": -10.54, "lower_mark_eV": -14.3, "upper_mark_eV": -4.3}, "As 4p": {"electrons_per_atom": 3.0, "centre_eV": null, "lower_mark_eV": null, "upper_mark_eV": -0.9}, "Se 4p": {"electrons_per_atom": 4.4, "centre_eV": -2.37, "lower_mark_eV": -5.1, "upper_mark_eV": -0.4}}, "shares_within_0.3_eV_of_the_valence_band_top_percent": {"Se 4p": 90, "Ta 5d": 4, "As 4p": 2, "As 4s": 1, "the rest": 3}, "shares_within_0.3_eV_of_the_conduction_band_bottom_percent": {"Se 4p": 56, "As 4p": 17, "Ta 5d": 14, "As 4s": 1, "the rest": 12}, "shares_of_the_highest_filled_state_percent": {"Se 4p": 89, "Ta 5d": 4, "As 4s": 2, "As 4p": 2, "the rest": 3}, "shares_of_the_lowest_empty_state_percent": {"Se 4p": 57, "Ta 5d": 15, "As 4p": 15, "As 4s": 1, "the rest": 13}}, "ground_state": {"method": "r²SCAN+rVV10", "program": "our DFT code", "energy_above_hull_meV_per_atom": 0, "magnetic_order": "none"}, "notes_on_the_results": {"notes": ["Part of Ta 5d lies far down, among the s bands, which pull its lower mark down to −9.0 eV, and can pull its centre too, which comes out at −2.85 eV, so neither is given as a value.", "Part of As 4p lies far down, among the s bands, which pull its lower mark down to −10.6 eV, and can pull its centre too, which comes out at −3.80 eV, so neither is given as a value.", "The highest energy at which K 3p holds most of the states is −13.09 eV, and the next band begins 0.30 eV above that."]}, "run_times": {"this_property": ["Our DFT code, r²SCAN+rVV10 single point with density of states (34 atoms, 3×3×3 k-mesh, 6×6×6 k-mesh for the density of states): 11 min on 16 vCPUs (Intel Xeon)."]}}